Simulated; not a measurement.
{"formula": "Fe6IrGe", "space_group": "P4/mmm", "property": "orbital make-up of the electronic states", "method": {"name": "r²SCAN, with Löwdin's projections of the states", "program": "our DFT code", "known_error": "In our tests on 61 crystals, our DFT code and VASP agreed within 0.05 eV on a centre and 1 point on a share nine times in ten, but another choice of orbitals often changes a share by 10 to 60% of itself, and typically moves a centre by 0.1 eV, or by 0.3 for an early metal's d and 0.7 for a metal's p."}, "notes": ["Our DFT code projects the states on free atoms' orbitals, made orthogonal by Löwdin's method, and our own script averages over energy, so counts and shares are approximate.", "A shell's centre is the mean energy of the middle 80% of its filled states, over all its element's atoms, and its marks are the means around their 10% and 90% points. Its count includes its share of the bonds, so a formally empty shell has one too.", "Energies are from the Fermi level, and states are counted down to −12 eV, or −17 for Ge 4s and Ge 4p. A shell may have gaps between its marks, so its centre is a mean and needn't be a level. Weight in a distant band can pull a mark far out, and the centre too.", "Densities of states are of both spins, and are converged to about 5%, except beside narrow peaks and in dips. Those at the Fermi level are averaged over about 0.1 eV, so beside a steep edge they take in its tail.", "The rest of the states lies in shells that aren't named, such as most elements' outer s, or in no orbital, as between the atoms. Most metals' empty p shells aren't projected on, so their neighbours' counts and shares take in part of that weight.", "These states are calculated without spin–orbit coupling, which would split Ir 5d.", "The remaining notes are on the crystal's structure and ground state.", "r²SCAN puts the magnetic metals Cr, Fe and Co too low in energy beside many of their compounds, so one that has been made can seem unstable, most of all where that element is among its competing phases.", "The magnetic orders were compared without spin–orbit coupling, which is strong on Ir, and can change which is lowest.", "r²SCAN can give a metal moments that are too large, or that the real one lacks, and can choose the wrong order."], "structure": {"cell": {"a": 4.152, "c": 5.831}, "sites": [["Fe", "1a", 0, 0, 0], ["Fe", "1d", 0.5, 0.5, 0.5], ["Fe", "4i", 0, 0.5, 0.2507], ["Ir", "1b", 0, 0, 0.5], ["Ge", "1c", 0.5, 0.5, 0]], "relaxed_in": "r²SCAN", "starting_structure": "a calculated one from the Open Quantum Materials Database"}, "values": {"filled_shells": {"Fe 3d": {"electrons_per_atom": 6.7, "centre_eV": -2.86, "lower_mark_eV": -5.1, "upper_mark_eV": -1.0}, "Ir 5d": {"electrons_per_atom": 8.1, "centre_eV": -3.55, "lower_mark_eV": -5.6, "upper_mark_eV": -1.1}, "Ge 4s": {"electrons_per_atom": 1.5, "centre_eV": -9.89, "lower_mark_eV": -11.3, "upper_mark_eV": -3.6}, "Ge 4p": {"electrons_per_atom": 3.4, "centre_eV": -4.61, "lower_mark_eV": -6.9, "upper_mark_eV": -1.6}}, "states_at_the_fermi_level_per_eV_per_atom": 0.62, "mean_states_per_eV_per_atom_in_ranges_from_the_fermi_level": {"−1.5 to 0 eV": 0.97, "−0.3 to 0 eV": 0.49, "0 to 0.3 eV": 0.77, "0 to 1.5 eV": 0.68}, "shares_at_the_fermi_level_percent": {"Fe 3d": 75, "Ir 5d": 6, "Ge 4p": 5, "Ge 4s": 1, "the rest": 12}, "states_at_the_fermi_level_per_eV_per_atom_of_its_element": {"Fe 3d": 0.62, "Ir 5d": 0.3, "Ge 4s": 0.062, "Ge 4p": 0.26}}, "ground_state": {"method": "r²SCAN", "program": "our DFT code", "energy_above_hull_meV_per_atom": 50, "magnetic_order": "ferromagnetic"}, "notes_on_the_results": {"notes": ["Within 1.5 eV of the Fermi level the density of states, per eV and atom and averaged over about 0.1 eV, is highest (1.78) at −1.25 eV. It stays above half of that from −2.83 to −0.73 eV, which reaches beyond those 1.5 eV. Within 1.5 eV of the Fermi level it is lowest (0.36) at −0.35 eV."]}, "run_times": {"this_property": ["Our DFT code, r²SCAN single point with density of states (8 atoms, 486 k-points, 2,816-point k-mesh for the density of states, spin-polarised): 41 s on 16 vCPUs (AMD EPYC)."]}}